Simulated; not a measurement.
{"series": "Ions by the loss of F from SiF₄₋ₙClₙ, in the gas", "what_changes": "the number of F ligands that Cl replaces, n", "about": "These values are gathered from the members' own records, and the series may have further members that aren't given here. A pair of members is compared in the methods that have both. The methods disagree on it if two put it in opposite orders, each by more than any stated margin, and it's otherwise too close to tell if one is within that margin. Signs are counted likewise. A percentage is null where the mean size is within the margin. Agreement between methods doesn't show that they're right.", "quantities": [{"quantity": "the threshold at 0 K of dissociative attachment, with the electron on what is lost, in eV", "methods_and_checks": ["A threshold is the least energy that an electron has to bring for the parts at rest, with no barrier or resonance calculated, and a negative one means that the step gives out energy. Single points in PySCF, in a triple-zeta basis with diffuse functions (quadruple zeta for CCSD(T)), on ωB97X-D3(BJ) structures, with a shared spin–orbit shift and, unless the value is vertical, zero-point energy. A member may never have been made. Each ion has the lowest form that any start reached. Other isomers weren't searched for, and may lie lower. Thresholds of attachment aren't checked against measurements."], "members": [{"member": "e⁻ + SiF4 → SiF3 + F⁻", "ωB97M-V": 3.68, "PBE0-D3(BJ)": 3.52, "r²SCAN-D4": 3.56, "B2GP-PLYP-D3(BJ)": 3.59, "CCSD(T)": 3.75}, {"member": "e⁻ + SiF3Cl → SiF2Cl + F⁻", "ωB97M-V": 3.57, "PBE0-D3(BJ)": 3.4, "r²SCAN-D4": 3.44, "B2GP-PLYP-D3(BJ)": 3.47, "CCSD(T)": 3.63}, {"member": "e⁻ + SiF2Cl2 → SiFCl2 + F⁻", "ωB97M-V": 3.44, "PBE0-D3(BJ)": 3.26, "r²SCAN-D4": 3.3, "B2GP-PLYP-D3(BJ)": 3.33, "CCSD(T)": 3.49}, {"member": "e⁻ + SiFCl3 → SiCl3 + F⁻", "ωB97M-V": 3.3, "PBE0-D3(BJ)": 3.11, "r²SCAN-D4": 3.14, "B2GP-PLYP-D3(BJ)": 3.18, "CCSD(T)": 3.33}], "agreement": {"margin": 0.05, "all methods": {"on_each_member's_sign": {"agree": 4, "disagree": 0}, "on_each_pair's_order": {"agree": 6, "disagree": 0}}, "PBE0-D3(BJ) against ωB97M-V": {"on_each_member's_sign": {"agree": 4, "disagree": 0}, "on_each_pair's_order": {"agree": 6, "disagree": 0}, "mean_difference": -0.175, "mean_absolute_difference_as_percent_of_the_mean_size": 5.0, "mean_absolute_difference_in_changes_between_members_as_percent_of_their_mean_size": 7.9}, "r²SCAN-D4 against ωB97M-V": {"on_each_member's_sign": {"agree": 4, "disagree": 0}, "on_each_pair's_order": {"agree": 6, "disagree": 0}, "mean_difference": -0.137, "mean_absolute_difference_as_percent_of_the_mean_size": 3.9, "mean_absolute_difference_in_changes_between_members_as_percent_of_their_mean_size": 10.2}, "B2GP-PLYP-D3(BJ) against ωB97M-V": {"on_each_member's_sign": {"agree": 4, "disagree": 0}, "on_each_pair's_order": {"agree": 6, "disagree": 0}, "mean_difference": -0.105, "mean_absolute_difference_as_percent_of_the_mean_size": 3.0, "mean_absolute_difference_in_changes_between_members_as_percent_of_their_mean_size": 7.9}, "CCSD(T) against ωB97M-V": {"on_each_member's_sign": {"agree": 4, "disagree": 0}, "on_each_pair's_order": {"agree": 6, "disagree": 0}, "mean_difference": 0.0525, "mean_absolute_difference_as_percent_of_the_mean_size": 1.5, "mean_absolute_difference_in_changes_between_members_as_percent_of_their_mean_size": 10.2}}}, {"quantity": "the threshold at 0 K of dissociative ionisation, in eV", "methods_and_checks": ["A threshold is the least energy that an electron has to bring for the parts at rest, with no barrier or resonance calculated, and a negative one means that the step gives out energy. Single points in PySCF, in a triple-zeta basis with diffuse functions (quadruple zeta for CCSD(T)), on ωB97X-D3(BJ) structures, with a shared spin–orbit shift and, unless the value is vertical, zero-point energy. A member may never have been made. Each ion has the lowest form that any start reached. Other isomers weren't searched for, and may lie lower. The check that follows covers only the members that are marked as within it. On 16 measured thresholds of dissociative ionisation (of halomethanes, three hydrides and three carbonyls), ωB97M-V is off by a mean of 0.25 eV (2.1%), which passes the limit of 3% that was set beforehand, as do its trends."], "members": [{"member": "e⁻ + SiF4 → SiF3⁺ + F + 2 e⁻", "ωB97M-V": 16.02, "PBE0-D3(BJ)": 15.98, "r²SCAN-D4": 16.09, "B2GP-PLYP-D3(BJ)": 16.06, "CCSD(T)": 16.17}, {"member": "e⁻ + SiF3Cl → SiF2Cl⁺ + F + 2 e⁻", "ωB97M-V": 15.35, "PBE0-D3(BJ)": 15.29, "r²SCAN-D4": 15.41, "B2GP-PLYP-D3(BJ)": 15.37, "CCSD(T)": 15.49}, {"member": "e⁻ + SiF2Cl2 → SiFCl2⁺ + F + 2 e⁻", "ωB97M-V": 14.82, "PBE0-D3(BJ)": 14.74, "r²SCAN-D4": 14.86, "B2GP-PLYP-D3(BJ)": 14.82, "CCSD(T)": 14.95}, {"member": "e⁻ + SiFCl3 → SiCl3⁺ + F + 2 e⁻", "ωB97M-V": 14.39, "PBE0-D3(BJ)": 14.28, "r²SCAN-D4": 14.41, "B2GP-PLYP-D3(BJ)": 14.37, "CCSD(T)": 14.5}], "agreement": {"margin": 0.05, "all methods": {"on_each_member's_sign": {"agree": 4, "disagree": 0}, "on_each_pair's_order": {"agree": 6, "disagree": 0}}, "PBE0-D3(BJ) against ωB97M-V": {"on_each_member's_sign": {"agree": 4, "disagree": 0}, "on_each_pair's_order": {"agree": 6, "disagree": 0}, "mean_difference": -0.0725, "mean_absolute_difference_as_percent_of_the_mean_size": 0.5, "mean_absolute_difference_in_changes_between_members_as_percent_of_their_mean_size": 4.2}, "r²SCAN-D4 against ωB97M-V": {"on_each_member's_sign": {"agree": 4, "disagree": 0}, "on_each_pair's_order": {"agree": 6, "disagree": 0}, "mean_difference": 0.0475, "mean_absolute_difference_as_percent_of_the_mean_size": 0.3, "mean_absolute_difference_in_changes_between_members_as_percent_of_their_mean_size": 3.1}, "B2GP-PLYP-D3(BJ) against ωB97M-V": {"on_each_member's_sign": {"agree": 4, "disagree": 0}, "on_each_pair's_order": {"agree": 6, "disagree": 0}, "mean_difference": 0.01, "mean_absolute_difference_as_percent_of_the_mean_size": 0.1, "mean_absolute_difference_in_changes_between_members_as_percent_of_their_mean_size": 3.7}, "CCSD(T) against ωB97M-V": {"on_each_member's_sign": {"agree": 4, "disagree": 0}, "on_each_pair's_order": {"agree": 6, "disagree": 0}, "mean_difference": 0.133, "mean_absolute_difference_as_percent_of_the_mean_size": 0.9, "mean_absolute_difference_in_changes_between_members_as_percent_of_their_mean_size": 2.4}}}, {"quantity": "the threshold at 0 K of dissociative attachment, with the electron on what remains, in eV", "methods_and_checks": ["A threshold is the least energy that an electron has to bring for the parts at rest, with no barrier or resonance calculated, and a negative one means that the step gives out energy. Single points in PySCF, in a triple-zeta basis with diffuse functions (quadruple zeta for CCSD(T)), on ωB97X-D3(BJ) structures, with a shared spin–orbit shift and, unless the value is vertical, zero-point energy. A member may never have been made. Each ion has the lowest form that any start reached. Other isomers weren't searched for, and may lie lower. Thresholds of attachment aren't checked against measurements."], "members": [{"member": "e⁻ + SiF4 → SiF3⁻ + F", "ωB97M-V": 4.47, "PBE0-D3(BJ)": 4.45, "r²SCAN-D4": 4.68, "B2GP-PLYP-D3(BJ)": 4.64, "CCSD(T)": 4.71}, {"member": "e⁻ + SiF3Cl → SiF2Cl⁻ + F", "ωB97M-V": 4.14, "PBE0-D3(BJ)": 4.1, "r²SCAN-D4": 4.32, "B2GP-PLYP-D3(BJ)": 4.27, "CCSD(T)": 4.34}, {"member": "e⁻ + SiF2Cl2 → SiFCl2⁻ + F", "ωB97M-V": 3.86, "PBE0-D3(BJ)": 3.8, "r²SCAN-D4": 4.02, "B2GP-PLYP-D3(BJ)": 3.97, "CCSD(T)": 4.04}, {"member": "e⁻ + SiFCl3 → SiCl3⁻ + F", "ωB97M-V": 3.61, "PBE0-D3(BJ)": 3.53, "r²SCAN-D4": 3.74, "B2GP-PLYP-D3(BJ)": 3.69, "CCSD(T)": 3.76}], "agreement": {"margin": 0.05, "all methods": {"on_each_member's_sign": {"agree": 4, "disagree": 0}, "on_each_pair's_order": {"agree": 6, "disagree": 0}}, "PBE0-D3(BJ) against ωB97M-V": {"on_each_member's_sign": {"agree": 4, "disagree": 0}, "on_each_pair's_order": {"agree": 6, "disagree": 0}, "mean_difference": -0.05, "mean_absolute_difference_as_percent_of_the_mean_size": 1.2, "mean_absolute_difference_in_changes_between_members_as_percent_of_their_mean_size": 7.0}, "r²SCAN-D4 against ωB97M-V": {"on_each_member's_sign": {"agree": 4, "disagree": 0}, "on_each_pair's_order": {"agree": 6, "disagree": 0}, "mean_difference": 0.17, "mean_absolute_difference_as_percent_of_the_mean_size": 4.2, "mean_absolute_difference_in_changes_between_members_as_percent_of_their_mean_size": 9.1}, "B2GP-PLYP-D3(BJ) against ωB97M-V": {"on_each_member's_sign": {"agree": 4, "disagree": 0}, "on_each_pair's_order": {"agree": 6, "disagree": 0}, "mean_difference": 0.123, "mean_absolute_difference_as_percent_of_the_mean_size": 3.0, "mean_absolute_difference_in_changes_between_members_as_percent_of_their_mean_size": 10.1}, "CCSD(T) against ωB97M-V": {"on_each_member's_sign": {"agree": 4, "disagree": 0}, "on_each_pair's_order": {"agree": 6, "disagree": 0}, "mean_difference": 0.193, "mean_absolute_difference_as_percent_of_the_mean_size": 4.8, "mean_absolute_difference_in_changes_between_members_as_percent_of_their_mean_size": 10.1}}}]}